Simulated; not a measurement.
{"formula": "Sc2Hf", "space_group": "Cm", "property": "Bader charges", "method": {"name": "r²SCAN, with Bader's analysis of the density", "program": "our DFT code", "known_error": "In our tests on over 100 crystals, our DFT code's and VASP's mean charges of an element differed by 0.01 e in the median, and by about 0.3 e at most, in perchlorates, where our DFT code's match a calculation with all the electrons."}, "notes": ["Sites are numbered by element in the order of the structure's list, and are given only where an element's atoms differ by 0.05 e or more.", "A Bader charge is not an oxidation state: in a salt it's usually smaller, and in an alloy it also counts how the atoms share the space.", "Our own script averages the atoms' charges, and gives any maximum of the density on a bond between two like atoms of a non-metal or metalloid to those atoms.", "Electrons between the atoms, as in an electride, count as an atom's unless the density has a maximum there.", "The values leave out spin–orbit coupling."], "caution": "The crystal's structure or ground state is in some doubt; see the notes after the results.", "structure": {"cell": {"a": 11.744, "b": 3.19, "c": 8.808, "beta": 120.4}, "sites": [["Sc", "2a", 0, 0, 0], ["Sc", "2a", 0.0154, 0, 0.3699], ["Sc", "2a", 0.2583, 0, 0.99], ["Sc", "2a", 0.7416, 0, 0.3287], ["Hf", "2a", 0.4843, 0, 0.6733], ["Hf", "2a", 0.7527, 0, 0.6735]], "relaxed_in": "r²SCAN", "starting_structure": "a calculated one from the Alexandria database"}, "values": {"mean_charges_e": {"Sc": 0.69, "Hf": -1.37}, "charges_of_unlike_sites_e": {"Sc1": 0.34, "Sc2": 0.98, "Sc3": 1.03, "Sc4": 0.4, "Hf1": -0.87, "Hf2": -1.88}, "mean_basin_volumes_Å3": {"Sc": 18.6, "Hf": 33.9}}, "ground_state": {"method": "r²SCAN", "program": "our DFT code", "energy_above_hull_meV_per_atom": 43, "magnetic_order": "antiferromagnetic", "kind_of_order_is_decided_in_this_method": false}, "notes_on_the_results": {"notes": ["The remaining notes are on the crystal's structure and ground state.", "Another structure of this formula, one built by analogy with a form of Sc₂Zr, in space group C2/m, lies 22 meV per atom below the crystal.", "The magnetic order is undecided, since the lowest states are too close to rank with confidence. DFT often gives a metal weak moments that the real one lacks, so this one's may not be real."]}, "run_times": {"this_property": ["Our DFT code, r²SCAN single point with Bader charges (12 atoms, 480 k-points, spin-polarised): 3.4 min on 16 vCPUs (AMD EPYC)."]}}